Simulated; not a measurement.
{"formula": "Ho3Ni6Al2", "space_group": "Im-3m", "property": "plasma frequency and Fermi velocity", "method": {"name": "r²SCAN", "program": "Our DFT code and BoltzTraP2 26.3.1", "known_error": "In our tests on 28 metals, its plasma frequencies missed the measured ones by 13% in the median and were mostly too high, most of all in the magnets Fe and FeSn, at 1.7 and 2.6 times the measured."}, "notes": ["BoltzTraP2 interpolated the bands from 165 irreducible k-points. The sums over the Fermi surface are at 300 K, without spin–orbit coupling. The plasma frequency is Drude's, unscreened. All electrons are taken to have one mean free path λ, which isn't calculated. Correlations that make electrons heavier are left out.", "The remaining notes are on the crystal's structure and ground state.", "Ho is calculated as trivalent, with its 4f electrons held in the core, so their moment and levels are left out. Its PAW file is pslibrary's, regenerated with an added f projector that was set by agreement with VASP."], "values": {"plasma_frequency_eV": 2.21, "rms_fermi_velocity_1e5_m_per_s": 2.37, "resistivity_times_mean_free_path_1e-16_ohm_m2": 27.8}, "structure": {"cell": {"a": 8.823}, "sites": [["Ho", "12e", 0.2943, 0, 0], ["Ni", "24h", 0, 0.3342, 0.3342], ["Al", "8c", 0.25, 0.25, 0.25]], "relaxed_in": "r²SCAN", "starting_structure": "a measured one from the Crystallography Open Database"}, "ground_state": {"method": "r²SCAN", "program": "our DFT code", "energy_above_hull_meV_per_atom": 0, "magnetic_order_without_4f_moments": "none"}, "notes_on_the_results": {"notes": ["On their own k-mesh, these sums have 0.52 states per eV and atom at the Fermi level."]}, "run_times": {"this_property": ["Our DFT code, r²SCAN single point with band energies (22 atoms, 5×5×5 k-mesh, bands at 16 k-points): 28 s on 4 vCPUs (AMD EPYC).", "Our DFT code, r²SCAN single point with band energies, 6 runs (22 atoms, 5×5×5 k-mesh): from 13 s (bands at 35 k-points) to 49 s (bands at 320 k-points) on 16 vCPUs (AMD EPYC), summing to 3.5 min.", "BoltzTraP2, band interpolation and Boltzmann transport, 4 runs (22 atoms, 11 bands): from 4 s (16 irreducible k-points) to 5 s (72 irreducible k-points) on 4 vCPUs (AMD EPYC), summing to 18 s.", "Together these used 59 vCPU-minutes."]}}